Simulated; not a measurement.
{"molecule": "CrOF2", "what": "The cross section and rate for the ionisation of difluorooxochromium by electrons, with its polarisability, in the gas", "formula": "CrF2O", "about": "Each species is calculated as one molecule in vacuum, in its lowest form found. Molecules are chosen to fill series, and some have never been made.", "series": ["The ions of MOF2, in the gas", "The ions of Cr(O)X2, in the gas", "The ions of CrOₙF2, in the gas", "The ions of CrOFₙ, in the gas"], "method": {"structure": "The lowest form found of the neutral, a triplet, from starts that the learned potential OrbMol-v2 proposed. It was relaxed in ωB97X-D3(BJ), in PySCF.", "cross_section": "The binary-encounter-Bethe (BEB) model of Kim and Rudd (Phys. Rev. A 50, 3954), a formula with no fitted constant, on the binding and kinetic energies of Hartree–Fock orbitals from PySCF 2.15.1. Those are in def2-TZVP. The level with the largest share (86%) of the orbital that ωB97X-D3(BJ)'s ion lacks is moved to ωB97M-V's vertical ionisation energy, as is any that lies above that, and the others keep Hartree–Fock's energies, which are often too deep. The rates depend strongly on those levels, so they're rougher than the peak. It's the total over all the ions that a collision gives, but leaves out excitation followed by autoionisation. Orbitals of like energies are listed together. Atoms beyond Ne have that basis uncontracted, and SBKJC core potentials, after Huo and Kim (Chem. Phys. Lett. 319, 576). Ionisation from those cores is left out.", "on_G₀W₀'s_levels": "The same sum, on ωB97X-D3(BJ)'s orbitals in that basis, with their binding energies from PySCF's G₀W₀ (density-fitted, by analytic continuation), and with no level moved. Each estimates a band of the photoelectron spectrum, without spin–orbit coupling, though beyond about 20 eV a real band often breaks up into satellites. Levels that DFT puts deeper than 40 eV only keep DFT's energies, and are marked so. A level's make-up is Löwdin's, in the free atoms' orbitals. Each spin has levels of its own, which only roughly stand for the ion's multiplets.", "dipole_and_polarisability": "ωB97M-V without its VV10 term, in PySCF, with all electrons in x2c-TZVPPall and diffuse functions. The polarisability is the electronic part alone, from the dipole in small static fields."}, "checks_against_measurements": ["On 1 measured peak cross section of a transition metal's compound, BEB on Hartree–Fock's levels is off by 0.30 Å² (2.0%), but that is too few to judge. BEB on G₀W₀'s levels is off by 9.7%.", "The rates, and the cross sections away from the peak, aren't checked.", "On 23 measured first photoelectron bands of transition metals' compounds (mostly closed shells), G₀W₀ is off by a mean of 0.25 eV (2.6%) and at most 0.7 eV, which passes the limit of 5% that was set beforehand. Their deeper levels aren't checked.", "On 16 measured polarisabilities (of hydrides, halides, three metallocenes and OsO4), ωB97M-V is off by a mean of 0.31 Å³ (3.6%), which passes the limit of 6% that was set beforehand, as do its trends. It had no case like this one, so this counts as unchecked."], "doubts": ["Some of these results are doubtful; see the notes after them."], "vertical_ionisation_energy_eV": {"ωB97M-V": 11.77, "PBE0-D3(BJ)": 11.73, "r²SCAN-D4": 11.2, "B2GP-PLYP-D3(BJ)": 12.14, "CCSD(T)": 11.75}, "Hartree–Fock_orbitals_[binding_eV,kinetic_eV,electrons]": [[14.9, 111.3, 1, "moved to the ionisation energy"], [15.4, 124.8, 1], [15.6, 70.7, 1], [16.4, 105.4, 1], [16.6, 82.2, 4], [16.9, 80.5, 2], [17.3, 79.8, 1], [18.1, 82.6, 3], [18.6, 113.2, 1], [18.7, 75.4, 2], [19.3, 115.6, 2], [20.0, 67.1, 1], [34.2, 85.4, 1], [38.5, 90.9, 1], [41.6, 106.5, 4], [58.9, 83.9, 1], [61.4, 82.8, 1], [63.5, 81.2, 1], [68.8, 84.1, 2], [70.7, 84.9, 1], [97.1, 45.8, 1], [103.9, 46.2, 1], [562.5, 794.5, 2], [714.5, 1013.4, 4]], "BEB_cross_section_Å²": {"12 eV": 0.00413, "15 eV": 0.0623, "20 eV": 0.626, "30 eV": 2.38, "50 eV": 4.31, "70 eV": 5.19, "100 eV": 5.69, "200 eV": 5.41, "500 eV": 3.69, "1000 eV": 2.38}, "its_peak": {"eV": 122, "Å²": 5.76}, "BEB_rate_coefficient_for_Maxwellian_electrons_m³_per_s": {"kT = 2 eV": {"value": 1.5e-17, "with_the_methods'_highest_and_lowest_ionisation_energies": [1.3e-17, 1.8e-17]}, "kT = 3 eV": {"value": 2.3e-16, "with_the_methods'_highest_and_lowest_ionisation_energies": [2.2e-16, 2.5e-16]}, "kT = 5 eV": {"value": 2.7e-15, "with_the_methods'_highest_and_lowest_ionisation_energies": [2.6e-15, 2.8e-15]}, "kT = 10 eV": {"value": 2.2e-14, "with_the_methods'_highest_and_lowest_ionisation_energies": [2.2e-14, 2.3e-14]}}, "on_G₀W₀'s_levels": {"G₀W₀_levels_[binding_eV,kinetic_eV,electrons,make-up]": [[11.8, 121.1, 1, "61% Cr 3d"], [11.9, 147.7, 1, "55% Cr 3d, 40% F 2p"], [13.9, 76.7, 1, "54% O 2p, 41% F 2p"], [14.2, 77.6, 1, "50% O 2p, 47% F 2p"], [14.7, 87.5, 2, "57% F 2p, 34% O 2p"], [14.8, 77.4, 1, "46% O 2p, 38% F 2p"], [15.0, 79.6, 3, "79% F 2p"], [15.2, 82.8, 1, "90% F 2p"], [15.4, 76.3, 1, "46% O 2p, 30% F 2p"], [15.8, 85.0, 1, "57% F 2p, 26% Cr 3d"], [16.0, 99.0, 1, "59% F 2p, 39% Cr 3d"], [16.2, 85.5, 2, "64% F 2p"], [16.5, 94.9, 2, "53% F 2p, 26% Cr 3d"], [16.7, 89.6, 2, "55% F 2p, 26% Cr 3d"], [30.1, 88.8, 1, "84% O 2s"], [30.7, 89.7, 1, "85% O 2s"], [36.2, 108.4, 4, "92% F 2s"], [55.0, 83.3, 2, "99% Cr 3p", "DFT's"], [58.1, 83.5, 3, "98% Cr 3p", "DFT's"], [58.8, 82.7, 1, "96% Cr 3p", "DFT's"], [85.9, 45.6, 1, "98% Cr 3s", "DFT's"], [88.5, 45.9, 1, "98% Cr 3s", "DFT's"], [525.4, 793.8, 2, "100% O 1s", "DFT's"], [673.7, 1012.9, 4, "100% F 1s", "DFT's"]], "BEB_cross_section_Å²": {"12 eV": 0.00442, "15 eV": 0.146, "20 eV": 1.35, "30 eV": 3.44, "50 eV": 5.65, "70 eV": 6.6, "100 eV": 7.07, "200 eV": 6.53, "500 eV": 4.37, "1000 eV": 2.8}, "its_peak": {"eV": 114, "Å²": 7.1}, "BEB_rate_coefficient_for_Maxwellian_electrons_m³_per_s": {"kT = 2 eV": 3.4e-17, "kT = 3 eV": 4.7e-16, "kT = 5 eV": 4.7e-15, "kT = 10 eV": 3.3e-14}, "agreement": "Its first level, at 11.84 eV, is 1% above ωB97M-V's vertical ionisation energy. Its peak is 23% above that on Hartree–Fock's levels, and its rate at kT = 3 eV is 105% above theirs."}, "in_ωB97M-V": {"dipole_moment_D": 0.66, "mean_polarisability_Å³": 4.8}, "atoms_in_ωB97X-D3(BJ)_Å": "Cr 0.000 0.000 0.000; O -0.327 0.689 -1.324; F -1.176 -0.128 1.282; F 1.567 -0.702 0.305", "notes_on_the_results": {"doubts": ["In the reference determinant of B2GP-PLYP-D3(BJ), CrOF2 is a mixture of spins (⟨S²⟩ is 2.41, against 2.00 for a pure triplet), which makes B2GP-PLYP-D3(BJ) less sure.", "In the reference determinant of CCSD(T), CrOF2⁺ at the neutral's structure is a mixture of spins (⟨S²⟩ is 1.31, against 0.75 for a pure doublet), which makes CCSD(T) and B2GP-PLYP-D3(BJ) less sure."]}, "run_times": ["ωB97X-D3(BJ) relaxations of a neutral species, with its vibrations, and its single points in four functionals and with spin–orbit coupling, and its ions at that structure, its Hartree–Fock orbitals and its dipole in small fields, in PySCF (4 atoms): 430 s on 4 vCPUs (Intel Xeon).", "ωB97X-D3(BJ) single points of a neutral and its cation, with the neutral's Hartree–Fock orbitals and G0W0 levels, in PySCF (4 atoms): 62 s on 4 vCPUs (AMD EPYC)."]}